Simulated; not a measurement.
{"formula": "La2O2(O2)", "space_group": "Immm", "property": "Bader charges", "method": {"name": "r²SCAN, with Bader's analysis of the density", "program": "our DFT code", "known_error": "In our tests on over 100 crystals, our DFT code's and VASP's mean charges of an element differed by 0.01 e in the median, and by about 0.3 e at most, in perchlorates, where our DFT code's match a calculation with all the electrons."}, "notes": ["Sites are numbered by element in the order of the structure's list, and are given only where an element's atoms differ by 0.05 e or more.", "A Bader charge is not an oxidation state: in a salt it's usually smaller, and in an alloy it also counts how the atoms share the space.", "Our own script averages the atoms' charges, and gives any maximum of the density on a bond between two like atoms of a non-metal or metalloid to those atoms.", "The remaining notes are on the crystal's structure and ground state.", "The gap in r²SCAN is typically 20 to 30% too narrow, by our tests."], "structure": {"cell": {"a": 3.738, "b": 4.418, "c": 12.002}, "sites": [["La", "4i", 0, 0, 0.3513], ["O", "4g", 0, 0.331, 0], ["O", "4j", 0.5, 0, 0.2301]], "relaxed_in": "r²SCAN", "starting_structure": "a calculated one from the Alexandria database"}, "values": {"mean_charges_e": {"La": 2.12, "O": -1.06}, "charges_of_unlike_sites_e": {"O1": -0.76, "O2": -1.36}, "mean_basin_volumes_Å3": {"La": 18.9, "O": 15.3}}, "ground_state": {"method": "r²SCAN", "program": "our DFT code", "energy_above_hull_meV_per_atom": 78, "magnetic_order": "none"}, "notes_on_the_results": {"notes": ["The remaining notes are on the crystal's structure and ground state.", "The crystal lies 78 meV per atom above another structure of this formula, one built by analogy with a form of NdO₂, in space group C2/m."]}, "run_times": {"this_property": ["Our DFT code, r²SCAN single point with Bader charges (6 atoms, 405 k-points): 12 s on 4 vCPUs (AMD EPYC)."]}}